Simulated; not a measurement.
{"formula": "CaMg2Bi2", "space_group": "P-3m1", "property": "relaxed structure and ground state", "method": {"name": "r²SCAN", "program": "dft", "spin_orbit_shift_from": {"band gap": "r²SCAN+SOC", "formation energy": "r²SCAN+SOC"}, "in_general": "The crystal is relaxed with density functional theory in a plane-wave PAW code, using r²SCAN, a meta-GGA functional, with spin. DFT starts from a learned potential's guess (PET-MAD or PET-OMat) where that lies near the starting structure, and from the starting structure too where the guess goes far. A few collinear magnetic orders are tried wherever a moment survives, and the relaxation keeps the starting symmetry unless such an order lowers it. All this is at 0 K, for perfectly ordered crystals, without zero-point energy, spin–orbit coupling, a Hubbard U or long-range dispersion forces."}, "values": {"volume_Å3_per_atom": 30.12, "density_g_per_cm3": 5.59, "formation_energy_eV_per_atom": -0.704, "cohesive_energy_eV_per_atom": 2.72, "band_gap_eV": 1.1, "least_direct_gap_eV": 1.13, "formation_energy_with_spin_orbit_eV_per_atom": -0.672, "band_gap_with_spin_orbit_eV": 0.51, "magnetic_order": "none"}, "structure": {"cell": {"a": 4.754, "c": 7.697}, "sites": [["Ca", "1a", 0, 0, 0], ["Mg", "2d", "1/3", "2/3", 0.3717], ["Bi", "2d", "1/3", "2/3", 0.758]], "relaxed_in": "r²SCAN", "starting_structure": "a measured one from the Crystallography Open Database", "before_relaxation": {"space_group": "P-3m1", "cell": {"a": 4.724, "c": 7.651}, "sites": [["Ca", "1a", 0, 0, 0], ["Mg", "2d", "1/3", "2/3", 0.3699], ["Bi", "2d", "1/3", "2/3", 0.7587]]}}, "measured": ["Measured at 173 K: a = 4.724 Å and c = 7.651 Å (May et al., Inorganic Chemistry, 2011; COD 4326718). The relaxed volume is 1.9% larger. In the measured cell, the relaxed fractional coordinates put every atom within 0.02 Å of its measured place."], "notes_on_the_results": {"notes": ["Relaxed CaMg₂Bi₂: space group P-3m1, 5 atoms in the primitive cell, 30.12 Å³ per atom, 5.59 g/cm³", "Neighbours: Ca has 6 Bi at 3.32 Å [octahedron]. Mg has 4 Bi (3 at 2.92 and 1 at 2.97 Å) and 3 Mg at 3.38 Å. Bi has 4 Mg (3 at 2.92 and 1 at 2.97 Å) and 3 Ca at 3.32 Å. The shortest Ca–Mg distance is 3.96 Å.", "Formation energy: −0.704 eV per atom, from fcc Ca (space group Fm-3m), hcp Mg (space group P6_3/mmc) and rhombohedral Bi (space group R-3m).", "Magnetism: no moments survive from a start with parallel spins.", "Band gap (r²SCAN): 1.10 eV, indirect, from Γ to M. The least direct gap is 1.13 eV, at Γ.", "Band gap in r²SCAN, with spin–orbit coupling: 0.51 eV, against 1.10 eV without it. With it the least direct gap is 0.59 eV. The gaps alone don't show whether the coupling has inverted the bands.", "In r²SCAN the coupling raises the formation energy by 0.032 eV per atom, to −0.672."]}, "run_times": {"this_calculation": ["r²SCAN single point, 3 runs (5 atoms): from 5 s (75 k-points, spin-polarised) to 6 s (288 k-points) on 4 vCPUs (Intel Xeon), summing to 16 s.", "r²SCAN relaxation (5 atoms, 75 k-points, 4 steps): 6 s on 4 vCPUs (Intel Xeon).", "r²SCAN single point with band energies, 2 runs (5 atoms, 75 k-points): 7 s (bands at 68 k-points) and 10 s (bands at 25 k-points) on 4 vCPUs (Intel Xeon).", "r²SCAN+SOC single point with band energies (5 atoms, 48 k-points, bands at 9 k-points): 8 s on 4 vCPUs (Intel Xeon).", "r²SCAN+SOC single point with band energies (5 atoms, 48 k-points, with a search for the band edges over many further k-points): 5 s on 16 vCPUs (Intel Xeon).", "Together these used 4.5 vCPU-minutes."]}}